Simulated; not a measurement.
{"formula": "Mn3Al9Si", "space_group": "P6_3/mmc", "property": "phonon-limited electrical resistivity", "method": {"name": "An attempt at harmonic phonons and their coupling to the electrons by linear response in r²SCAN, without spin–orbit coupling, and then at the Boltzmann equation, whose result our own script scales to the converged plasma energy", "program": "dft", "known_error": "In our tests it gave 0.35 to 1.6 times the measured resistivities of 37 compounds, and typically 0.85 times."}, "notes": ["The remaining notes are on the crystal's structure and ground state.", "r²SCAN can give a metal moments that are too large, or that the real one lacks, and can choose the wrong order."], "caution": "Some of these results are doubtful; see the notes after them.", "values": {"resistivity_300K_microohm_cm": null}, "structure": {"cell": {"a": 7.47, "c": 7.677}, "sites": [["Mn", "6h", 0.1166, 0.2332, 0.25], ["Al", "6h", 0.4574, 0.9148, 0.25], ["Al", "12k", 0.2026, 0.4052, 0.562], ["Si", "2a", 0, 0, 0]], "relaxed_in": "r²SCAN", "starting_structure": "a calculated one from the Materials Project"}, "ground_state": {"method": "r²SCAN", "program": "dft", "energy_above_hull_meV_per_atom": 0, "magnetic_order": "ferromagnetic"}, "notes_on_the_results": {"notes": ["No value is given. The ground state has moments, which a run in PBEsol didn't keep, and this calculation is of the crystal without them.", "It is a semimetal or a poor metal, with a plasma energy of 1.0 eV in r²SCAN, whose few carriers depend too much on the functional and the mesh. The run's numbers follow all the same. They may be far off.", "The DFT code relaxed the crystal again in r²SCAN, where its volume is 2.5% smaller. Linear response gave its harmonic phonons and their coupling to the electrons, on a mesh that stands for a supercell 15 Å wide. The electrons' smearing of 0.4 eV, with which the phonons were calculated, can hide a weak charge-density wave. For the sums over the Fermi surface, the phonons and their coupling were interpolated onto a much denser mesh.", "By the Boltzmann equation, phonons give a perfect crystal 126 μΩ cm at 300 K, as the inverse of its mean conductivity. It is 113 in the plane of a and b, and 165 along c.", "Carriers, in r²SCAN: a plasma energy of 0.98 eV, 0.18 states per eV per atom at the Fermi level, and a root mean square speed of 0.17 × 10⁶ m/s. The plasma energy is a root mean square over directions. It is 1.03 in the plane of a and b, and 0.890 along c. The density of states is averaged over much less than 0.1 eV, and a mean over that range differs from it.", "Scattering: λ = 0.10, and λ_tr = 0.11 with each collision counted by how much it turns the current. Half of λ_tr comes from phonons under 28.7 meV. The lifetime, by Drude's formula, is 40.1 fs.", "In μΩ cm, the resistivity is 1207 λ_tr over the square of the plasma energy in eV, times 0.89 for how fully 300 K excites the phonons, and times 1.07 for the rest: the current favours the states that scatter least, and the bands change within kT of the Fermi level. With only the temperature and the phonons' excitation changed, as in Ziman's formula, it rises by 0.406% per K at 300 K, and falls to 10.3 μΩ cm at 77 K, where that formula errs high. Half of the resistivity at 77 K comes from phonons under 24.4 meV.", "The mean free path, weighted by the current, is 6.85 nm. A square wire 8 nm wide along the best of three directions at right angles would have 194 μΩ cm, if its walls scatter every electron diffusely. Wires in other directions may differ: in our two tests on cubic metals, they gave up to 7% more in NiAl, and about twice as much in ReO₃.", "By Drude's formula, the resistivity is scaled from the plasma energy on the Fermi surface's mesh to the converged one. The mean free path isn't scaled, and its change with the mesh isn't given. With an eighth of the points on the mesh for the Fermi surface, the resistivity comes out within 1%, and changes by up to 2% along single directions, and the wire's differs by under 1%. The density of states on the mesh for the Fermi surface is 7% below the converged one, so λ is probably about as much too low. The figure that is given for the states at the Fermi level is the converged one, and not the mesh's. The phonons' own mesh wasn't refined."]}, "run_times": {"this_property": ["r²SCAN single point (26 atoms, 3×3×3 k-mesh): 11 s on 4 vCPUs (AMD EPYC).", "r²SCAN single point (26 atoms, 7×7×7 k-mesh): 8 s on 16 vCPUs (AMD EPYC).", "r²SCAN relaxation (26 atoms, 5×5×5 k-mesh, 6 steps): 9 s on 16 vCPUs (AMD EPYC).", "r²SCAN DFPT electron–phonon coupling with its ground state, Boltzmann resistivity and Eliashberg equations (26 atoms, 4×4×4 k-mesh, 2×2×2 q-mesh, 12×12×12 fine k- and q-mesh): 27 min on 60 vCPUs (Intel Xeon).", "Together these used 27 vCPU-hours."]}}